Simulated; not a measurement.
{"formula": "Y2FeAuC", "space_group": "P4/mmm", "property": "Bader charges", "method": {"name": "r²SCAN, with Bader's analysis of the density", "program": "our DFT code", "known_error": "In our tests on over 100 crystals, our DFT code's and VASP's mean charges of an element differed by 0.01 e in the median, and by about 0.3 e at most, in perchlorates, where our DFT code's match a calculation with all the electrons."}, "notes": ["A Bader charge is not an oxidation state: in a salt it's usually smaller, and in an alloy it also counts how the atoms share the space.", "Our own script averages the atoms' charges, and gives any maximum of the density on a bond between two like atoms of a non-metal or metalloid to those atoms.", "Electrons between the atoms, as in an electride, count as an atom's unless the density has a maximum there.", "The values leave out spin–orbit coupling.", "The remaining notes are on the crystal's structure and ground state.", "r²SCAN can give a metal moments that are too large, or that the real one lacks, and can choose the wrong order."], "structure": {"cell": {"a": 4.981, "c": 3.738}, "sites": [["Y", "2e", 0, 0.5, 0.5], ["Fe", "1a", 0, 0, 0], ["Au", "1c", 0.5, 0.5, 0], ["C", "1b", 0, 0, 0.5]], "relaxed_in": "r²SCAN", "starting_structure": "a calculated one from the Alexandria database"}, "values": {"mean_charges_e": {"Y": 1.76, "Fe": 0.1, "Au": -1.75, "C": -1.88}, "mean_basin_volumes_Å3": {"Y": 15.0, "Fe": 16.5, "Au": 31.8, "C": 14.5}}, "ground_state": {"method": "r²SCAN", "program": "our DFT code", "energy_above_hull_meV_per_atom": 0, "magnetic_order": "antiferromagnetic"}, "run_times": {"this_property": ["Our DFT code, r²SCAN single point with Bader charges (10 atoms, 490 k-points, spin-polarised): 26 s on 16 vCPUs (AMD EPYC)."]}}